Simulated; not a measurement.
{"formula": "AgCuHgGeSe4", "space_group": "I-4", "property": "Seebeck coefficient against doping and temperature", "of": {"carriers": "electrons"}, "method": {"name": "Boltzmann equation at a constant relaxation time, on r²SCAN's bands with spin–orbit coupling and without rVV10", "program": "The DFT code and BoltzTraP2 26.3.1", "known_error": "In our tests on six undoped semimetals at 300 K, it had the wrong sign in four, and missed the measured coefficients by 9 to 177 μV/K. In later tests with the DFT code on ScAs and WSi₂, whose bands overlap by over 1 eV, it had the right signs, and missed their small coefficients by up to 7 μV/K. In our tests on 18 doped crystals with gaps under 1 eV in r²SCAN, it missed 76 measured coefficients by 24 μV/K in the median, and nine in ten by under 100."}, "notes": ["BoltzTraP2 interpolated the bands from 242 k-points that symmetry leaves distinct, and misses further points near the edges by about 1 meV.", "The undoped values hang on the gap, and the coefficient above all on the assumption that electrons and holes have the same relaxation time.", "Each mass is that of one parabolic band with as many electrons and the same conductivity or Seebeck coefficient. Those are of the electrons alone, and count the undoped crystal's own among them.", "The values without an axis are for grains of all orientations side by side.", "While one sign of carrier conducts, the coefficient depends on how the relaxation time changes with energy, and not on its length. The second set of values has scattering in proportion to the density of states, which in doped crystals missed measurements by more, nearly always falling short, and sometimes had the wrong sign.", "Doping only moves the Fermi level in the static crystal's bands, which is crude at 10²¹ per cm³. Phonon drag and polarons are left out, and whether the crystal can be so doped or so heated isn't calculated.", "The remaining notes are on the crystal's structure and ground state.", "r²SCAN+rVV10 puts Cu's and Ag's filled d levels too high, so such a compound's gap is typically 0.6 to 1.1 eV too narrow, and can close."], "caution": "Some of these results are doubtful; see the notes after them.", "values": {"net_doping_per_cm3": [1e+18, 1e+19, 1e+20, 1e+21], "seebeck_coefficient_microvolt_per_K": {"300 K": [-75, -62, -52, null], "600 K": [-63, -95, -96, null], "900 K": [-74, -95, -129, null]}, "seebeck_coefficient_with_scattering_by_density_of_states_microvolt_per_K": {"300 K": [-61, -13, -1, null], "600 K": [-48, -28, 10, null], "900 K": [-35, -28, 4, null]}, "seebeck_coefficient_by_axis_microvolt_per_K": {"a": {"300 K": [-75, -62, -55, null], "600 K": [-66, -99, -101, null], "900 K": [-82, -103, -135, null]}, "c": {"300 K": [-75, -61, -45, null], "600 K": [-57, -88, -85, null], "900 K": [-57, -77, -113, null]}}, "conductivity_over_relaxation_time_1e18_per_ohm_m_s": {"300 K": [0.76, 2.1, 12, null], "600 K": [2.0, 2.6, 12, null], "900 K": [4.1, 4.4, 11, null]}, "conductivity_over_relaxation_time_by_axis_1e18_per_ohm_m_s": {"a": {"300 K": [0.75, 2.1, 13, null], "600 K": [2.0, 2.6, 12, null], "900 K": [4.2, 4.6, 12, null]}, "c": {"300 K": [0.76, 2.1, 10, null], "600 K": [2.0, 2.6, 10, null], "900 K": [3.9, 4.2, 9.6, null]}}, "undoped_seebeck_coefficient_microvolt_per_K": {"300 K": -64, "600 K": -57, "900 K": -71}, "undoped_seebeck_coefficient_with_scattering_by_density_of_states_microvolt_per_K": {"300 K": -70, "600 K": -50, "900 K": -36}, "undoped_seebeck_coefficient_by_axis_microvolt_per_K": {"a": {"300 K": -65, "600 K": -60, "900 K": -79}, "c": {"300 K": -63, "600 K": -51, "900 K": -55}}, "undoped_conductivity_over_relaxation_time_1e18_per_ohm_m_s": {"300 K": 0.68, "600 K": 2.0, "900 K": 4.1}, "undoped_conductivity_over_relaxation_time_by_axis_1e18_per_ohm_m_s": {"a": {"300 K": 0.68, "600 K": 1.9, "900 K": 4.2}, "c": {"300 K": 0.68, "600 K": 2.0, "900 K": 3.9}}, "undoped_carriers_of_each_sign_per_cm3": {"300 K": 2.2e+18, "600 K": 8.6e+18, "900 K": 2.4e+19}, "fermi_level_above_the_conduction_band_bottom_eV": {"300 K": [0.07, 0.16, 0.4, null], "600 K": [0.13, 0.17, 0.38, null], "900 K": [0.17, 0.19, 0.35, null]}, "conductivity_mass_in_electron_masses": {"300 K": [0.1, 0.13, 0.24, null], "600 K": [0.15, 0.16, 0.24, null], "900 K": [0.2, 0.2, 0.26, null]}, "seebeck_mass_in_electron_masses": {"300 K": [0.081, 0.099, 0.38, null], "600 K": [0.12, 0.14, 0.37, null], "900 K": [0.22, 0.23, 0.38, null]}, "highest_power_factor_over_relaxation_time_1e10_W_per_m_K2_s": {"300 K": 3.5, "600 K": 12, "900 K": 24}, "doping_at_that_power_factor_per_cm3": {"300 K": 2e+20, "600 K": 2e+20, "900 K": 3e+20}, "seebeck_coefficient_at_that_power_factor_microvolt_per_K": {"300 K": -42, "600 K": -76, "900 K": -101}, "with_a_coefficient_of_at_least_100_microvolt_per_K": {"highest_power_factor_over_relaxation_time_1e10_W_per_m_K2_s": {"600 K": 9.6}, "doping_at_that_power_factor_per_cm3": {"600 K": 8e+19}, "seebeck_coefficient_at_that_power_factor_microvolt_per_K": {"600 K": -100}}, "gap_of_these_bands_eV": 0.0}, "structure": {"cell": {"a": 5.894, "c": 11.236}, "sites": [["Ag", "2a", 0, 0, 0], ["Cu", "2b", 0, 0, 0.5], ["Hg", "2c", 0, 0.5, 0.25], ["Ge", "2d", 0, 0.5, 0.75], ["Se", "8g", 0.2117, 0.2559, 0.6209]], "relaxed_in": "r²SCAN+rVV10", "starting_structure": "a calculated one from the Open Quantum Materials Database"}, "ground_state": {"method": "r²SCAN+rVV10", "program": "dft", "energy_above_hull_meV_per_atom": 12, "magnetic_order": "none"}, "notes_on_the_results": {"notes": ["The undoped crystal's own electrons and holes change the coefficient by 10 μV/K or more up to 10¹⁸ per cm³ at 300 K, up to 10¹⁹ at 600 K and up to 10¹⁹ at 900 K, and the second set's often at heavier doping and lower temperature too. Those values hang on the gap, and on giving electrons and holes the same relaxation time. r²SCAN can close a real gap.", "The bands have next to no gap or overlap, against a gap or overlap of under 0.05 eV without spin–orbit coupling. A narrow gap or an overlap can change much with the method, and these results with it.", "Within 0.3 eV of their bottom, the conduction bands have minima at Γ (one valley).", "If the real crystal has a gap, even HSE06 may leave it too narrow or closed, since the structure was relaxed without one, which can move the bonds that set it.", "A null Seebeck coefficient at one doping is where the Fermi level would lie over 0.5 eV beyond the gap, which wasn't calculated.", "The highest power factor is sought among the dopings of 10¹⁷ to 10²¹ per cm³ that give the coefficient the carriers' own sign, and leave the Fermi level within 0.5 eV of the gap. At 600 and 900 K it is still rising at one of those limits. At 300 and 600 K its coefficient is under 100 μV/K in size, so the carriers' own conduction of heat would leave a poor thermoelectric."]}, "run_times": {"this_property": ["r²SCAN single point, 2 runs (8 atoms): 29 s (432 k-points) and 31 s (4×4×4 k-mesh) on 4 vCPUs (AMD EPYC).", "r²SCAN single point with band energies, 2 runs (8 atoms, 245 k-points): 14 s (bands at 150 k-points) and 39 s (bands at 542 k-points) on 16 vCPUs (AMD EPYC).", "r²SCAN single point with band energies (8 atoms, 245 k-points, bands at 3 k-points): 27 s on 4 vCPUs (AMD EPYC).", "r²SCAN+SOC single point with band energies, 4 runs (8 atoms, 245 k-points): from 28 s (bands at 15 k-points) to 81 s (bands at 94 k-points) on 16 vCPUs (AMD EPYC), summing to 3.3 min.", "BoltzTraP2, band interpolation and Boltzmann transport (8 atoms, 12 bands, 242 irreducible k-points): 9 s on 4 vCPUs (AMD EPYC).", "BoltzTraP2, band interpolation and search for valleys (8 atoms, 12 bands, 242 irreducible k-points): 7 s on 4 vCPUs (AMD EPYC).", "Together these used 74 vCPU-minutes."]}}